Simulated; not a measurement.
{"formula": "Ag4SeS", "space_group": "P4mm", "property": "Bader charges", "method": {"name": "r²SCAN, with Bader's analysis of the density", "program": "our DFT code", "known_error": "In our tests on over 100 crystals, our DFT code's and VASP's mean charges of an element differed by 0.01 e in the median, and by about 0.3 e at most, in perchlorates, where our DFT code's match a calculation with all the electrons."}, "notes": ["A Bader charge is not an oxidation state: in a salt it's usually smaller, and in an alloy it also counts how the atoms share the space.", "Our own script averages the atoms' charges, and gives any maximum of the density on a bond between two like atoms of a non-metal or metalloid to those atoms.", "The remaining notes are on the crystal's structure and ground state.", "r²SCAN puts Cu's and Ag's filled d levels too high, so such a compound's gap is typically 0.6 to 1.1 eV too narrow, and can close."], "structure": {"cell": {"a": 5.831, "c": 4.154}, "sites": [["Ag", "4d", 0.2517, 0.2517, 0], ["Se", "1a", 0, 0, 0.3566], ["S", "1b", 0.5, 0.5, 0.678]], "relaxed_in": "r²SCAN", "starting_structure": "a calculated one from the Open Quantum Materials Database"}, "values": {"mean_charges_e": {"Ag": 0.29, "Se": -0.51, "S": -0.66}, "mean_basin_volumes_Å3": {"Ag": 22.3, "Se": 27.2, "S": 24.6}}, "ground_state": {"method": "r²SCAN", "program": "our DFT code", "energy_above_hull_meV_per_atom": 16, "magnetic_order": "none"}, "notes_on_the_results": {"notes": ["The remaining notes are on the crystal's structure and ground state.", "The crystal's relaxation began in space group P1 with 6 atoms in the primitive cell, and ended within 0.03 Å of the higher symmetry of space group P4mm."]}, "run_times": {"this_property": ["Our DFT code, r²SCAN single point with Bader charges (6 atoms, 270 k-points): 46 s on 4 vCPUs (AMD EPYC)."]}}